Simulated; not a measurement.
{"formula": "MgSO4·4H2O", "space_group": "P2_1/c", "property": "spin–orbit splittings at the band edges", "method": {"name": "r²SCAN with spin–orbit coupling", "program": "dft", "known_error": "In our tests on 11 semiconductors with no atom heavier than tellurium, r²SCAN's split-off energies were typically 5% under the measured ones (in Carrier and Wei, arXiv:cond-mat/0403409), while its gaps are usually too narrow, and its spin splittings have had only one test against measurement (Sakano et al., arXiv:1205.3005)."}, "notes": ["The bands, and so the gap, were made self-consistent with spin–orbit coupling, with no atom moved.", "The crystal has an inversion, which with time reversal keeps every level twofold, so no band's spins are split.", "Coordinates of k are in the reciprocal axes of the conventional cell.", "The remaining notes are on the crystal's structure and ground state.", "In a crystal of molecules, the gap in r²SCAN+rVV10 was typically 35 to 45% narrower than by G₀W₀ in our tests."], "values": {"r²SCAN_gap_without_the_coupling_eV": 6.19, "r²SCAN_gap_with_the_coupling_eV": 6.19, "valence_top_at": "near k = (0.08, 0, −0.5)", "conduction_bottom_at": "Γ", "valence_spin_splitting_meV": 0, "valence_spin_splitting_coefficient_α_eV_Å": 0, "conduction_spin_splitting_meV": 0, "conduction_spin_splitting_coefficient_α_eV_Å": 0}, "structure": {"cell": {"a": 5.794, "b": 13.444, "c": 9.681, "beta": 126.13}, "sites": [["Mg", "4e", 0.151, 0.1038, 0.2228], ["H", "4e", 0.0428, 0.7362, 0.7199], ["H", "4e", 0.1076, 0.0872, 0.483], ["H", "4e", 0.1359, 0.5223, 0.1701], ["H", "4e", 0.1418, 0.1911, 0.7247], ["H", "4e", 0.3362, 0.6839, 0.0401], ["H", "4e", 0.3803, 0.094, 0.0439], ["H", "4e", 0.3597, 0.5958, 0.942], ["H", "4e", 0.4698, 0.1914, 0.1529], ["S", "4e", 0.3714, 0.6076, 0.6738], ["O", "4e", -0.0067, 0.0783, 0.3594], ["O", "4e", 0.0373, 0.2494, 0.2174], ["O", "4e", 0.2399, 0.5471, 0.7391], ["O", "4e", 0.2572, 0.5757, 0.4981], ["O", "4e", 0.3132, 0.7135, 0.6795], ["O", "4e", 0.3172, 0.1424, 0.0891], ["O", "4e", 0.3135, 0.0907, 0.715], ["O", "4e", 0.4437, 0.6243, 0.055]], "relaxed_in": "r²SCAN+rVV10", "starting_structure": "a measured one from the Crystallography Open Database"}, "ground_state": {"method": "r²SCAN+rVV10", "program": "dft", "energy_above_hull_meV_per_atom": 1, "magnetic_order": "none"}, "notes_on_the_results": {"notes": ["Without the coupling, neither edge is a threefold level that lies clear of the other bands, so no split-off energy is given."]}, "run_times": {"this_property": ["r²SCAN single point, 2 runs (72 atoms): 15 s (16 k-points) and 21 s (80 k-points) on 16 vCPUs (Intel Xeon).", "r²SCAN single point with band energies, 2 runs (72 atoms, 16 k-points): 30 s (bands at 21 k-points) and 92 s (bands at 93 k-points) on 16 vCPUs (Intel Xeon).", "r²SCAN+SOC single point with band energies (72 atoms, 16 k-points, with a search for the band edges over many further k-points): 54 s on 16 vCPUs (Intel Xeon).", "Together these used 57 vCPU-minutes."]}}